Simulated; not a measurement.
{"what": "The least recoil energy that knocks SiH₂ off a surface, as in sputtering and in the ion step of plasma atomic layer etching", "surface": "Si(111), with one H on each top Si atom, then modified (added H: 12 in the cell, or 10.4 per nm²)", "kick": "It's given to the group SiH₂, led by its Si, along the outward normal. All its atoms get the same velocity, whereas a real collision usually hits one. Of a recoil of the Si alone, only 93% would be the motion of the group as a whole, so its threshold could be quite different.", "series": "Other records change the material, its ending, the modifier, its coverage, the kicked atoms or the angle.", "method": "Born–Oppenheimer molecular dynamics in plane-wave PAW DFT, with r²SCAN in VASP, a cutoff of 400 eV and no dipole correction. It has a shifted 2×2 mesh, Gaussian smearing of 0.08 eV, whose free energy it follows, and the PAW files H and Si.", "search": "The kicked atoms are given one common velocity, and the rest start still, at 0 K. Velocity Verlet moves them on VASP's forces, with no thermostat and a time step that keeps each move under about 0.1 Å. As bonds stretch, the electrons are solved again from spin-polarised starts, and a lower state is taken. A trial near the threshold then goes back to about where that state became the lower. The energy that it still gains is added to the outward motion of the kicked atoms and their ligands. A trial ends once the leading atom has turned back, or has come clear, with whatever it carries, by 2.5 Å more than the covalent radii's sum and at least 4 Å, or by 0.8 Å less once it's over the whole slab and pulled by under 0.2 eV/Å. One that does neither in 1.6 ps or 700 steps, or that nears the slab's next image, counts as not leaving. One that is clear counts as leaving if it has energy to spare. That is its kinetic energy along the normal, less the binding that remains and the numerical drift of the total energy, of which a hot molecule, or one with atoms that weren't kicked, is charged only its rise's share. The binding comes from the slab and the fragment calculated apart, each neutral and as it stands. Kicks are tried until one that takes it off and one that doesn't lie within 6%. That assumes that a stronger kick never does less, which can fail where the atom runs into others or can take them with it. Where that seemed likely, a weaker kick was tried too.", "limits": "This is one site and one direction, and counts only the first flight. What leaves is taken to be neutral, and the electrons stay in their lowest state that was found. Their total spin is free to change, which a real flight may be too quick for, and would then cost more. There are no vibrations, which would spread the threshold, and no spin–orbit coupling, which would lower it for a heavy open-shell atom. It isn't the ion energy at which sputtering begins, since an ion passes on only part of its energy, and that has to be turned outwards.", "check_against_measurements": "Three thresholds in r²SCAN were checked against electron-beam damage. A threshold's largest part is the energy to free an atom, which was checked by 24 elements' cohesive energies, without zero-point or spin–orbit terms. In r²SCAN those are a mean of 0.36 eV (6%) off, and the differences between elements 0.51 eV (25%), of which 94% have the right sign. The three thresholds meet the marks that were set beforehand, but those differences miss theirs, of 20%, so a comparison between elemental solids is rough. Si's own cohesive energy is 4.67 eV, 0.2% over its sublimation enthalpy at 298 K (CODATA, 1989). Its bonds to other elements weren't checked.", "slab": "H₃₀Si₅₄, over 115 Å². The slab was cut from the bulk crystal, with 3 bilayers and an H-capped back. The lowest bilayer and its H are held. The modified layer is the lowest, in r²SCAN+rVV10 in our DFT code, of those that learned potentials proposed after 13,971 trial structures. A plasma leaves a layer that is less ordered, and often thicker. Its lattice is r²SCAN+rVV10's, from our DFT code. Its free atoms were relaxed in r²SCAN in VASP, to a largest force of 0.04 eV/Å.", "threshold_in_r²SCAN": {"eV": 7.09, "between_eV": [7.043, 7.43], "found": "where the spare energy vanishes, by interpolation", "the_Si_leaves_just_above_it_as": "SiH₂", "ratio_to_the_frozen_removal_energy": 1.32}, "the_kicked_atoms": {"about": "In r²SCAN, before the kick. Bonds are judged by distance, up to 1.25 times the covalent radii's sum, but none is counted between a compound's cations, and only one for an H on a non-metal. Bader's charges scatter by about 0.1 e between like atoms, and divide a bond between the host's own atoms unreliably.", "kicked_mass_Da": 30.1, "depth_of_the_Si_under_the_highest_atom_Å": 1.48, "bonds_to_the_rest_Å": {"Si–Si": [2.34, 2.34]}, "bonds_within_the_group_Å": {"Si–H": [1.49, 1.49]}, "Bader_charges_e": {"the_kicked_Si": 1.36, "the_whole_group": 0.12, "mean_of_the_atoms_that_hold_it": {"Si": 0.49}}, "the_slab's_gap_on_these_k_points_eV": 1.73}, "frozen_removal_energy": {"about": "The energy to take the kicked atoms far away with every atom frozen, theirs and the slab's, as single points on the r²SCAN structure. The slab and the free atoms are each neutral, and each the lowest that a few starting spins led to. The other methods start from r²SCAN's electronic states, and only rVV10 has long-range dispersion. Nothing relaxes, so it's more than a desorption energy.", "eV": {"r²SCAN": 5.38, "r²SCAN+rVV10": 5.5, "PBEsol": 5.33, "RPBE": 4.78, "HSE06": 5.37}, "the_methods": "agree that it costs energy", "spread_eV": 0.72, "spread_%_of_r²SCAN's": 13.5, "moments_in_r²SCAN_μB": {"free SiH₂": 0, "the slab that is left": 0.0}}, "trials_in_r²SCAN": [{"kick_eV": 7.043, "outcome": "SiH₂ comes clear, but would fall back", "after_fs": 451, "steps_calculated": 227, "highest_rise_of_the_group's_centre_Å": 3.2, "kinetic_energy_along_the_normal_eV": 0.03, "binding_that_remains_eV": 0.03, "spare_eV": -0.01, "gained_by_changes_of_spin_state_eV": 0.13, "drift_of_the_total_energy_%_of_the_kick": 1.0}, {"kick_eV": 7.43, "outcome": "SiH₂ leaves", "after_fs": 141, "steps_calculated": 86, "highest_rise_of_the_group's_centre_Å": 3.26, "kinetic_energy_along_the_normal_eV": 0.13, "binding_that_remains_eV": 0.06, "spare_eV": 0.05, "gained_by_changes_of_spin_state_eV": 0.33, "drift_of_the_total_energy_%_of_the_kick": 0.9}, {"kick_eV": 7.839, "outcome": "SiH₂ leaves", "after_fs": 87, "steps_calculated": 67, "highest_rise_of_the_group's_centre_Å": 3.28, "kinetic_energy_along_the_normal_eV": 0.81, "binding_that_remains_eV": 0.12, "spare_eV": 0.68, "gained_by_changes_of_spin_state_eV": 0.4, "drift_of_the_total_energy_%_of_the_kick": 0.5}], "tests_of_the_method": {"The frozen removal energy in r²SCAN on a Γ-centred 3×3 mesh": {"eV": 5.38, "difference_eV": 0.0, "difference_%": -0.1}}, "structure": {"about": "In Å, with atoms counted from 0.", "cell": [[11.531, 0.0, 0.0], [-5.766, 9.986, 0.0], [0.0, 0.0, 27.5]], "symbols": ["Si", "Si", "Si", "Si", "Si", "Si", "Si", "Si", "Si", "Si", "Si", "Si", "Si", "Si", "Si", "Si", "Si", "Si", "H", "H", "H", "H", "H", "H", "H", "H", "H", "Si", "Si", "Si", "Si", "Si", "Si", "Si", "Si", "Si", "Si", "Si", "Si", "H", "H", "H", "H", "H", "H", "H", "Si", "Si", "Si", "Si", "Si", "Si", "Si", "Si", "Si", "Si", "Si", "Si", "H", "H", "H", "H", "H", "H", "H", "Si", "Si", "Si", "Si", "Si", "Si", "Si", "Si", "Si", "Si", "Si", "Si", "H", "H", "H", "H", "H", "H", "H"], "positions": [[1.922, 7.767, 3.496], [5.766, 1.11, 3.496], [3.844, 4.438, 3.496], [5.766, 7.767, 3.496], [9.609, 1.11, 3.496], [7.687, 4.438, 3.496], [-1.922, 7.767, 3.496], [1.922, 1.11, 3.496], [0.0, 4.438, 3.496], [0.0, 6.658, 4.28], [3.844, 0.0, 4.28], [1.922, 3.329, 4.28], [3.844, 6.658, 4.28], [7.687, 0.0, 4.28], [5.766, 3.329, 4.28], [-3.844, 6.658, 4.28], [0.0, 0.0, 4.28], [-1.922, 3.329, 4.28], [1.922, 7.767, 2.0], [5.766, 1.11, 2.0], [3.844, 4.438, 2.0], [5.766, 7.767, 2.0], [9.609, 1.11, 2.0], [7.687, 4.438, 2.0], [-1.922, 7.767, 2.0], [1.922, 1.11, 2.0], [0.0, 4.438, 2.0], [3.849, 6.664, 6.639], [-3.847, 6.658, 6.637], [0.009, 6.665, 6.608], [1.919, 5.549, 7.395], [5.765, 5.551, 7.447], [-1.907, 5.559, 7.373], [5.688, 5.507, 9.81], [-4.449, 4.095, 13.105], [1.844, 5.506, 9.734], [3.741, 4.383, 10.513], [7.448, 4.305, 10.799], [-2.649, 2.915, 14.012], [8.735, 5.046, 10.69], [-1.865, 5.583, 8.86], [-1.397, 3.638, 13.66], [0.605, 4.792, 10.165], [-5.715, 3.365, 13.383], [3.737, 4.379, 12.005], [-2.748, 2.858, 15.496], [7.692, 0.006, 6.639], [-0.003, 0.001, 6.636], [3.853, 0.008, 6.608], [5.763, -1.108, 7.395], [9.609, -1.107, 7.447], [1.937, -1.098, 7.373], [9.531, -1.15, 9.81], [-0.608, -2.564, 13.105], [5.688, -1.151, 9.734], [7.585, -2.275, 10.513], [11.291, -2.353, 10.799], [1.193, -3.742, 14.013], [12.578, -1.611, 10.691], [1.978, -1.075, 8.86], [2.445, -3.017, 13.661], [4.449, -1.865, 10.165], [-1.873, -3.297, 13.381], [7.581, -2.278, 12.005], [1.094, -3.8, 15.496], [5.771, 3.335, 6.64], [-1.925, 3.33, 6.637], [1.931, 3.337, 6.608], [3.841, 2.22, 7.394], [7.687, 2.222, 7.447], [0.015, 2.23, 7.373], [7.609, 2.179, 9.81], [-2.53, 0.766, 13.106], [3.766, 2.178, 9.734], [5.663, 1.054, 10.513], [9.369, 0.975, 10.799], [-0.734, -0.417, 14.017], [10.656, 1.717, 10.691], [0.057, 2.254, 8.86], [0.52, 0.308, 13.675], [2.527, 1.463, 10.164], [-3.798, 0.038, 13.381], [-0.842, -0.479, 15.5], [5.658, 1.051, 12.005]], "held_atoms": [0, 1, 2, 3, 4, 5, 6, 7, 8, 9, 10, 11, 12, 13, 14, 15, 16, 17, 18, 19, 20, 21, 22, 23, 24, 25, 26], "kicked_atoms": [76, 79, 82], "direction_of_the_kick": [0, 0, 1], "moves_of_over_0.2_Å_by_the_end_of_the_trial_at_7.43_eV": {"Si 31": [0.0, 0.08, 0.26], "Si 33": [0.01, 0.12, 0.36], "Si 34": [0.07, 0.03, 0.25], "Si 37": [-0.03, -0.02, 0.26], "Si 38": [0.12, 0.04, 0.38], "H 39": [-0.03, -0.02, 0.26], "H 41": [0.09, 0.11, 0.47], "H 43": [0.09, 0.04, 0.34], "H 45": [-0.06, 0.16, 0.36], "Si 50": [0.05, 0.03, 0.32], "Si 52": [0.04, 0.02, 0.45], "Si 53": [0.05, 0.37, 0.63], "Si 56": [-0.03, 0.04, 0.58], "Si 57": [0.1, 0.07, 0.38], "H 58": [-0.03, 0.01, 0.44], "H 60": [0.14, 0.01, 0.45], "H 62": [0.07, 0.36, 0.73], "H 63": [-0.22, -0.13, 0.11], "H 64": [0.13, -0.14, 0.36], "Si 69": [0.07, -0.04, 0.26], "Si 71": [0.1, -0.06, 0.35], "Si 72": [0.35, -0.14, 0.62], "Si 75": [0.02, -0.04, 0.56], "Si 76": [-1.27, -0.73, 3.23], "H 77": [-0.01, -0.03, 0.39], "H 79": [-1.33, -1.27, 4.51], "H 81": [0.36, -0.13, 0.71], "H 82": [-2.04, -1.49, 2.7]}}, "run_times": ["r²SCAN relaxation in VASP (84 atoms): 262 s on 32 vCPUs (AMD EPYC).", "single point in VASP (r²SCAN), 7 runs (81 to 84 atoms): 54 to 496 s each on 32 vCPUs (AMD EPYC, Intel Xeon).", "single points of a free atom or molecule in VASP, in several spin states (r²SCAN), 4 runs (3 atoms): 30 to 37 s each on 16 vCPUs (AMD EPYC, Intel Xeon).", "a leg of a r²SCAN trajectory in VASP, 8 runs (84 atoms): 432 to 4,728 s each on 32 vCPUs (AMD EPYC).", "single points in VASP (r²SCAN, r²SCAN+rVV10, PBEsol, RPBE), 2 runs (81 to 84 atoms): 326 to 867 s each on 32 vCPUs (AMD EPYC, Intel Xeon).", "single points of a free atom or molecule in VASP, in several spin states (r²SCAN, r²SCAN+rVV10, PBEsol, RPBE) (3 atoms): 69 s on 16 vCPUs (Intel Xeon).", "r²SCAN single point in VASP, with Bader's charges by critic2 (84 atoms): 119 s on 32 vCPUs (AMD EPYC).", "single points in VASP (r²SCAN, HSE06), 2 runs (81 to 84 atoms): 786 to 1,239 s each on 32 vCPUs (AMD EPYC).", "single points of a free atom or molecule in VASP, in several spin states (r²SCAN, HSE06) (3 atoms): 57 s on 16 vCPUs (AMD EPYC)."]}